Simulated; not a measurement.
{"formula": "Y2Pt9Ge", "space_group": "P4/mmm", "property": "Bader charges", "method": {"name": "r²SCAN, with Bader's analysis of the density", "program": "our DFT code", "known_error": "In our tests on over 100 crystals, our DFT code's and VASP's mean charges of an element differed by 0.01 e in the median, and by about 0.3 e at most, in perchlorates, where our DFT code's match a calculation with all the electrons."}, "notes": ["Sites are numbered by element in the order of the structure's list, and are given only where an element's atoms differ by 0.05 e or more.", "A Bader charge is not an oxidation state: in a salt it's usually smaller, and in an alloy it also counts how the atoms share the space.", "Our own script averages the atoms' charges, and gives any maximum of the density on a bond between two like atoms of a non-metal or metalloid to those atoms.", "Electrons between the atoms, as in an electride, count as an atom's unless the density has a maximum there.", "The values leave out spin–orbit coupling."], "values": {"mean_charges_e": {"Y": 1.81, "Pt": -0.49, "Ge": 0.81}, "charges_of_unlike_sites_e": {"Pt1": -0.23, "Pt2": -0.61, "Pt3": -0.61, "Pt4": -0.44}, "mean_basin_volumes_Å3": {"Y": 12.1, "Pt": 18.0, "Ge": 12.0}}, "structure": {"cell": {"a": 4.066, "c": 12.003}, "sites": [["Y", "2g", 0, 0, 0.3297], ["Pt", "1c", 0.5, 0.5, 0], ["Pt", "2e", 0, 0.5, 0.5], ["Pt", "2h", 0.5, 0.5, 0.3255], ["Pt", "4i", 0, 0.5, 0.1537], ["Ge", "1a", 0, 0, 0]], "relaxed_in": "r²SCAN", "starting_structure": "a calculated one from the Alexandria database"}, "ground_state": {"method": "r²SCAN", "program": "our DFT code", "energy_above_hull_meV_per_atom": 77, "magnetic_order": "none"}, "run_times": {"this_property": ["Our DFT code, r²SCAN single point with Bader charges (12 atoms, 432 k-points): 62 s on 4 vCPUs (Intel Xeon)."]}}